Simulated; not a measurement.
{"formula": "CsAg3Ca4Br12", "space_group": "Im-3", "property": "electric field gradients and quadrupole couplings", "method": {"name": "r²SCAN+rVV10", "program": "dft", "known_error": "In our tests on 74 crystals, 83 quadrupole couplings of various elements lay typically 10% from the measured ones, and within 25% four times in five, though small ones can be far off."}, "notes": ["The gradients are for atoms at rest. Vzz is the tensor's principal value of largest size. A coupling is the size of eQVzz/h, for the isotope's tabulated quadrupole moment Q (Stone, IAEA, INDC(NDS)-0833, 2021).", "The remaining notes are on the crystal's structure and ground state.", "r²SCAN+rVV10 puts Cu's and Ag's filled d levels too high, so such a compound's gap is typically 1 to 2 eV too narrow, and can close."], "values": {"sites": {"Cs": {"Vzz_1e21_V_per_m2": 0.0}, "Ag": {"Vzz_1e21_V_per_m2": 13.9, "asymmetry": 0.05}, "Ca": {"Vzz_1e21_V_per_m2": 0.28, "asymmetry": 0.0, "isotope": "43Ca", "quadrupole_coupling_size_MHz": 0.272, "highest_NQR_line_MHz": 0.058}, "Br": {"Vzz_1e21_V_per_m2": -10.6, "asymmetry": 0.28, "Vzz_axis": "at 86° to its shortest bond (to Ag)", "isotope": "79Br", "quadrupole_coupling_size_MHz": 79.0, "highest_NQR_line_MHz": 40.0}}}, "structure": {"cell": {"a": 10.704}, "sites": [["Cs", "2a", 0, 0, 0], ["Ag", "6b", 0, 0.5, 0.5], ["Ca", "8c", 0.25, 0.25, 0.25], ["Br", "24g", 0, 0.1776, 0.3119]], "relaxed_in": "r²SCAN+rVV10", "starting_structure": "a calculated one from the Alexandria database"}, "ground_state": {"method": "r²SCAN+rVV10", "program": "dft", "energy_above_hull_meV_per_atom": 34, "magnetic_order": "none"}, "notes_on_the_results": {"notes": ["By Löwdin's projections, Br's p orbital along the axis of Vzz holds 1.89 electrons, and the two across it 1.81 each on average. These counts move charge from anions to cations, so they compare only between sites with like neighbours, and to about 0.03 electron. In our tests an imbalance of under 0.2 electron followed the gradient poorly."]}, "run_times": {"this_property": ["r²SCAN+rVV10 single point with electric field gradients (20 atoms, 4×4×4 k-mesh): 33 s on 4 vCPUs (Intel Xeon).", "r²SCAN+rVV10 single point (20 atoms, 4×4×4 k-mesh): 36 s on 4 vCPUs (Intel Xeon).", "Together these used 4.6 vCPU-minutes."]}}